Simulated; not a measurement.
{"formula": "CrV5(PO4)6", "space_group": "P1", "property": "band gap and magnetic moments under pressure", "method": {"name": "r²SCAN+U (U = 1 eV on Cr and 1 eV on V), from cells of slightly less and more volume with the shape and atoms relaxed, at 0 K", "program": "dft", "known_error": "In our tests of r²SCAN on nine mostly stiff crystals without moments, the gap's dE/d ln V was on average 1.0 eV from the measured one and its dE/dP 7 meV per GPa, though a soft crystal's error per GPa can be many times that, and those tests say nothing of a magnet's slopes."}, "notes": ["The remaining notes are on the crystal's structure and ground state.", "In our tests on oxides, the gap in r²SCAN with a U missed measured ones by 0.5 eV on average, and was about as often too wide as too narrow.", "r²SCAN+U can choose the wrong magnetic order, or give one to a crystal that really has none.", "With a U, an order of the d orbitals can distort a crystal far more than it really does."], "caution": "The crystal's structure or ground state is in some doubt; see the notes after the results.", "structure": {"cell": {"a": 8.265, "b": 8.365, "c": 8.374, "alpha": 61.35, "beta": 61.89, "gamma": 61.99}, "sites": [["Cr", "1a", 0, 0, 0], ["V", "1a", 0.216, 0.2179, 0.2186], ["V", "1a", 0.3589, 0.3593, 0.3588], ["V", "1a", 0.5031, 0.4996, 0.4993], ["V", "1a", 0.7154, 0.7188, 0.7183], ["V", "1a", 0.8577, 0.8574, 0.8603], ["P", "1a", 0.1097, 0.4016, 0.815], ["P", "1a", 0.3122, 0.9021, 0.6105], ["P", "1a", 0.4018, 0.8171, 0.1106], ["P", "1a", 0.6104, 0.3126, 0.9035], ["P", "1a", 0.814, 0.1076, 0.3983], ["P", "1a", 0.9057, 0.6114, 0.3155], ["O", "1a", 0.0374, 0.2471, 0.8551], ["O", "1a", 0.1055, 0.92, 0.7659], ["O", "1a", 0.1118, 0.4565, 0.3], ["O", "1a", 0.183, 0.3628, 0.9685], ["O", "1a", 0.2482, 0.855, 0.0373], ["O", "1a", 0.2639, 0.4205, 0.6105], ["O", "1a", 0.2971, 0.1063, 0.4551], ["O", "1a", 0.3513, 0.7481, 0.5419], ["O", "1a", 0.3623, 0.9677, 0.1839], ["O", "1a", 0.4215, 0.6109, 0.2638], ["O", "1a", 0.455, 0.2968, 0.1068], ["O", "1a", 0.4652, 0.8628, 0.6863], ["O", "1a", 0.5399, 0.3504, 0.7483], ["O", "1a", 0.6075, 0.2612, 0.4159], ["O", "1a", 0.609, 0.8023, 0.9555], ["O", "1a", 0.6825, 0.468, 0.8625], ["O", "1a", 0.7528, 0.5346, 0.3549], ["O", "1a", 0.7644, 0.1078, 0.9223], ["O", "1a", 0.7995, 0.953, 0.6027], ["O", "1a", 0.8541, 0.038, 0.2443], ["O", "1a", 0.8642, 0.6823, 0.4684], ["O", "1a", 0.9218, 0.7649, 0.1106], ["O", "1a", 0.9544, 0.6059, 0.7992], ["O", "1a", 0.9657, 0.1856, 0.3588]], "relaxed_in": "r²SCAN+U (U = 1 eV on Cr and 1 eV on V)", "starting_structure": "a calculated one from the Alexandria database"}, "values": {"gap_slope_with_pressure_meV_per_GPa": 10.6, "gap_slope_with_log_volume_eV": -1.69, "least_direct_gap_slope_with_log_volume_eV": -1.75, "log_moment_slope_with_log_volume": 0.26, "hydrostatic_bulk_modulus_GPa": 160}, "ground_state": {"method": "r²SCAN+U", "program": "dft", "energy_above_hull_meV_per_atom": 51, "band_gap_eV": 0.38, "magnetic_order": "ferrimagnetic", "kind_of_order_is_decided_in_this_method": false}, "notes_on_the_results": {"notes": ["With 1% less and more volume (steps of 0.01 in ln V), and the shape and atoms relaxed, in the same magnetic order, the pressure changes by +1.64 and −1.56 GPa, which is a bulk modulus of 160 GPa. Each 1% of volume changes a by 0.35%, b by 0.40% and c by 0.40%, and the angles too.", "The r²SCAN+U gap changes by +17 meV when squeezed and by −17 meV when stretched, so dE/d ln V is −1.69 eV and dE/dP is 10.6 meV per GPa.", "The least direct gap changes by +17 meV when squeezed and by −18 meV when stretched, so its dE/d ln V is −1.75 eV and its dE/dP is 10.9 meV per GPa.", "The integral of the spin density's size, which is 0.37 μB per atom, changes by −0.26% when squeezed and by +0.26% when stretched, so d ln m/d ln V is 0.26. The net moment doesn't change.", "The remaining notes are on the crystal's structure and ground state.", "The crystal's relaxation began in space group R3 with 36 atoms in the primitive cell, and didn't keep that symmetry.", "The magnetic order is undecided, since the lowest states are too close to rank with confidence.", "Against the structure on which the magnetic orders were first compared, the lowest one's relaxation strains the crystal by up to 1.1% and shifts atoms by up to 0.04 Å."]}, "run_times": {"this_property": ["r²SCAN+U relaxation in a fixed cell, 9 runs (36 atoms, 5×5×5 k-mesh, spin-polarised): from 2.2 min (1 step) to 12 min (7 steps) on 16 vCPUs (AMD EPYC), summing to 78 min.", "r²SCAN+U single point with band energies, 3 runs (36 atoms, 5×5×5 k-mesh, bands at 51 k-points, spin-polarised): 1.7 to 2.7 min each on 16 vCPUs (AMD EPYC), summing to 6.8 min.", "Together these used 23 vCPU-hours."]}}